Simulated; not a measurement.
{"formula": "TbCo9Si4", "space_group": "I4/mcm", "property": "optical response and colour of a metal", "method": {"name": "r²SCAN", "program": "our DFT code", "known_error": "In our tests on 21 metals, its reflectance near 633 nm missed the measured one by 4 percentage points in the median, but by 19 to 28 in copper, TiN and AuAl₂, and in an earlier test by 38 in VN."}, "notes": ["The spectrum is that of independent particles, without local fields or spin–orbit coupling. The free electrons' damping isn't calculated, but taken as 0.1 eV. The transitions between bands are smeared by 0.1 eV, and their lifetimes, which would smooth peaks and dips, are left out.", "A reflectance is a flat surface's at normal incidence, and the colour is that of its mirror reflection in daylight. They and ε are means over polarisations. The film is free-standing and has that mean ε, and the sunlight is AM1.5G. The sphere is far smaller than the wavelength, and a value for a range is a mean over photon energy.", "These are the figures of the magnetic order that is given, and can change much with that order. The plasma energy and colour can be far off if the moments are false. The 4f electrons of Tb are held in the core, so every transition from or to them is missing.", "The lowest plasmon is taken as the first energy at which ε₁ rises through zero with an ε₂ under 2, or under 5 if that zero is sharp. The strongest peak of energy loss can lie far higher. Over 8 eV ε₁ often grazes zero, so the plasmon can be many eV wide, and another zero could have counted. Its energy hasn't been tested against measurement.", "The remaining notes are on the crystal's structure and ground state.", "Tb is calculated as trivalent, with its 4f electrons held in the core, so their moment and levels are left out. Its PAW file is pslibrary's, regenerated with an added f projector that was set by agreement with VASP.", "r²SCAN puts the magnetic metals Cr, Fe and Co too low in energy beside many of their compounds, so one that has been made can seem unstable, most of all where that element is among its competing phases.", "r²SCAN can give a metal moments that are too large, or that the real one lacks, and can choose the wrong order."], "values": {"unscreened_plasma_energy_of_free_electrons_eV": 2.43, "least_unscreened_plasma_energy_over_polarisations_eV": 2.29, "polarisation_of_plasmon_and_onset": "along c", "lowest_plasmon_eV": 18.75, "interband_onset_eV": null, "reflectance_percent": {"450 nm": 50, "550 nm": 53, "633 nm": 57, "650 nm": 58}, "permittivity_at_633_nm": {"ε1": -3.6, "ε2": 19}, "interband_ε2": {"0.5 eV": 80, "0.75 eV": 70, "1 eV": 39, "1.25 eV": 31, "1.5 eV": 27, "2 eV": 19, "3 eV": 12, "5 eV": 9.1}, "plasmonic_quality_−ε1/ε2_at_633_nm": 0.19, "colour_CIELAB": {"L*": 78, "a*": 2, "b*": 3, "C*": 4}, "sunlight_absorbed_by_an_opaque_piece_percent": 41, "daylight_through_a_10_nm_film_percent": 26, "width_of_hyperbolic_range_eV": 0.0, "absorption_of_a_small_sphere_in_water_um2_per_um3": {"400 to 700 nm": 17, "700 to 1350 nm": 5.0}, "mean_interband_ε2_from_800_to_2500_nm": 47}, "structure": {"cell": {"a": 7.647, "c": 11.54}, "sites": [["Tb", "4a", 0, 0, 0.25], ["Co", "4d", 0, 0.5, 0], ["Co", "16k", 0.0684, 0.1961, 0], ["Co", "16l", 0.1296, 0.6296, 0.3194], ["Si", "16l", 0.1673, 0.6673, 0.1247]], "relaxed_in": "r²SCAN", "starting_structure": "a measured one from the Crystallography Open Database"}, "ground_state": {"method": "r²SCAN", "program": "our DFT code", "energy_above_hull_meV_per_atom": 7, "magnetic_order_without_4f_moments": "ferromagnetic"}, "notes_on_the_results": {"notes": ["The free electrons' plasma energy is 2.43 eV (2.3 across c and 2.7 along c). The plasmon is given for light polarised along c, where the crystal conducts best. That polarisation's ε₁ first rises through zero at 1.11 eV, but with an ε₂ of 25 that is too damped to count as a plasmon. The lowest zero that is sharp, or has little loss, is the plasmon at 18.75 eV.", "For light polarised along c, the ε₂ of the transitions between bands is already over 1 at 0.3 eV, the lowest energy that is looked at, so no onset is given. A clear window, in which it stays under 1 just above the plasmon, is looked for only where the plasmon lies under 5 eV.", "At 633 nm, depending on the polarisation, it reflects 59% across c and 52% along c, a contrast of 7 points.", "The absorption of a small sphere of it in water has no strong, clear peak between 0.5 and 5 eV, but rises to 48 μm² per μm³ by 5 eV. The sphere's plasmon needs ε₁ near −3.5 and a small ε₂.", "From 5.89 eV to 6.77 eV, ε₁ is negative for one polarisation and positive for another, and that is the widest of several such stretches. But to count as hyperbolic it has to be larger in size than ε₂ in both, and no such range is 0.05 eV wide. Within that stretch it comes nearest at 6.19 eV, where ε is −0.44 + 7.0i across c and 0.50 + 7.7i along c."]}, "run_times": {"this_property": ["Our DFT code, r²SCAN single point with independent-particle optics (28 atoms, 400 k-points, 200-point k-mesh for the optics, 401 bands, k·p interpolation between the k-points, spin-polarised): 4.0 min on 16 vCPUs (AMD EPYC)."]}}